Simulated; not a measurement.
{"material": "amorphous Al₆₂B₂₀Si₁₁Ca₇ oxide", "family": "silicate glasses and oxynitrides", "design": {"base": "Al", "second": "Si", "second_percent": 11, "third": "Ca", "third_percent": 7, "fourth": "B", "fourth_percent": 20, "nitrogen": 0}, "nominal_atomic_percent": {"Al": 24.6, "B": 7.94, "Ca": 2.78, "O": 60.32, "Si": 4.37}, "method": "One cell of this glass, which learned potentials quenched from the melt and DFT then relaxed. One cell's values scatter about the glass's. Springs kept the hot anions from pairing. So fast a quench leaves more disorder than a real glass has, and the composition may really crystallise or unmix. VASP then calculated the cells in r²SCAN+rVV10 at one k-point, without spin. A learned potential proposes how the ions follow a strain or a field, and directions in which it slides are pinned. That can leave one cell's modulus a fifth too high. The moduli are Voigt's averages, an upper bound. Neighbours are counted within 1.32 times the cation's usual distance to its three nearest anions, and their means are over the cations. The mean bond length averages each kind of bond's median. The formation energy is from the elements' crystals and molecules, with no correction. The electrons' responses are plain r²SCAN's. The spectrum is of independent electrons on a finer mesh, with the empty bands raised by HSE06's shift. Tauc's line is fitted where α is 30,000 to 200,000 per cm, and no gap is given where it ends well below the cells' lowest transitions. The index is at 633 nm, from ε∞ in a finite field, with that spectrum's dispersion.", "check_against_measurements": {"summary": "Against measurements on dense films and bulk glasses of oxides and oxynitrides, this method's mean error, and its root-mean-square error in a change, were: density 1% low and 5% (45 cases); Young's modulus 18% low and 21% (29 cases); index 1% high and 3% (34 cases); dielectric constant κ 3% low and 37% (76 cases); Tauc gap 13% low and 23% (31 cases, and 1 with no value). Over amorphous materials of all sorts, they were 1% high and 2% for 50 bond lengths, and 1% high and 13% for 53 coordination numbers. No formation energy or thermal conductivity was compared.", "properties": {"density": {"bar": "met", "least_change_taken_as_resolved": "12%"}, "Young's modulus": {"bar": "missed, with an error in a change of 21% (23% among films), against a bar of 11% and 64% for predicting no change", "least_change_taken_as_resolved": "26%"}, "refractive index": {"bar": "missed, with an error in a change of 4.1% among films, against a bar of 3.5% and 19% for predicting no change", "least_change_taken_as_resolved": "7%"}, "dielectric constant κ": {"bar": "missed, with an error in a change of 37% (45% among films), against a bar of 15% and 90% for predicting no change", "least_change_taken_as_resolved": "57%"}, "Tauc gap": {"bar": "missed, with an error in a change of 23%, against a bar of 9% and 39% for predicting no change", "least_change_taken_as_resolved": "26%"}, "mean bond length": {"bar": "missed, with an error in a change of 2.7% among films, against a bar of 2% and 22% for predicting no change", "least_change_taken_as_resolved": "4%"}, "mean coordination number": {"bar": "missed, with an error in a change of 13% (15% among films), against a bar of 10% and 69% for predicting no change", "least_change_taken_as_resolved": "17%"}}}, "atoms_in_the_cell": {"Al": 24, "B": 8, "Ca": 2, "O": 60, "Si": 5}, "density_g_per_cm3": 2.918, "youngs_modulus_gpa": 98.5, "mean_coordination": 4.333, "mean_bond_length_angstrom": 1.784, "formation_energy_ev_per_atom": -3.046, "bulk_modulus_gpa": 90.826, "shear_modulus_gpa": 37.332, "failures": [], "structure_from_the_learned_potential": {"cubic_cell_side_angstrom": 10.307, "positions_angstrom": {"Al": [[4.649, 0.045, 5.337], [7.835, 0.144, 1.433], [9.945, 9.764, 7.558], [7.437, 8.744, 7.801], [8.514, 2.019, 3.206], [9.682, 8.422, 10.059], [9.661, 5.158, 0.153], [5.508, 1.934, 8.0], [0.804, 2.759, 1.416], [2.141, 3.83, 9.379], [0.882, 6.013, 2.979], [3.86, 6.069, 4.291], [8.439, 1.748, 6.559], [7.632, 9.923, 5.027], [1.161, 6.362, 8.38], [2.838, 0.859, 2.55], [9.954, 4.683, 5.877], [10.195, 9.246, 3.024], [7.962, 3.91, 7.986], [2.105, 3.517, 4.175], [6.627, 5.09, 3.192], [5.177, 8.716, 3.032], [5.606, 1.209, 2.803], [8.842, 7.149, 4.209]], "B": [[6.36, 5.276, 0.36], [10.055, 0.623, 10.061], [4.658, 2.74, 5.498], [2.913, 9.495, 0.109], [4.296, 2.387, 0.401], [9.338, 4.365, 2.999], [1.566, 7.814, 1.049], [7.535, 6.299, 6.545]], "Ca": [[4.769, 5.364, 7.56], [3.852, 6.002, 0.755]], "O": [[5.536, 5.237, 9.63], [5.645, 7.67, 1.515], [9.673, 5.346, 1.96], [2.623, 5.464, 8.932], [4.904, 0.34, 7.203], [8.16, 1.337, 4.827], [2.621, 10.215, 1.169], [1.929, 2.735, 8.054], [7.141, 1.828, 2.152], [7.067, 5.273, 7.299], [2.525, 8.162, 0.098], [10.178, 4.928, 4.097], [8.086, 10.118, 6.788], [5.411, 5.281, 4.369], [0.98, 3.266, 5.572], [4.378, 1.809, 1.694], [6.995, 7.533, 6.658], [0.458, 8.623, 1.305], [8.232, 8.536, 0.996], [2.149, 1.069, 5.952], [3.66, 3.245, 4.799], [2.381, 5.184, 3.629], [7.221, 2.24, 7.808], [4.365, 8.047, 7.651], [0.182, 7.48, 3.637], [3.303, 3.308, 0.267], [3.368, 6.419, 5.97], [0.857, 4.114, 0.278], [8.013, 4.043, 3.466], [1.95, 2.394, 2.771], [10.134, 1.318, 7.152], [0.338, 9.919, 9.241], [8.674, 8.88, 4.171], [1.758, 7.822, 7.626], [1.419, 10.079, 3.7], [7.51, 6.142, 0.386], [8.665, 4.159, 9.493], [0.348, 5.404, 7.245], [5.403, 1.692, 4.892], [5.935, 4.812, 1.591], [8.561, 6.11, 5.613], [3.084, 9.135, 5.684], [7.551, 6.722, 2.991], [3.968, 7.564, 3.456], [9.238, 0.399, 2.548], [3.66, 9.958, 9.376], [5.978, 9.321, 4.821], [0.037, 6.709, 9.789], [8.705, 0.474, 10.216], [8.851, 3.48, 6.496], [4.849, 3.081, 6.824], [0.409, 9.342, 6.039], [1.812, 6.645, 1.635], [6.32, 9.925, 2.325], [0.562, 1.487, 0.334], [5.096, 2.022, 9.674], [9.826, 3.048, 2.59], [4.124, 0.098, 3.535], [9.007, 8.407, 8.388], [6.252, 9.258, 8.945]], "Si": [[3.047, 7.796, 6.716], [1.215, 2.163, 6.774], [7.213, 7.348, 1.45], [4.781, 9.442, 8.373], [1.658, 9.958, 5.303]]}}, "structure_relaxed_by_dft": {"cubic_cell_side_angstrom": 10.29, "positions_angstrom": {"Al": [[4.643, 0.044, 5.307], [7.846, 0.095, 1.465], [10.025, 9.731, 7.537], [7.44, 8.775, 7.782], [8.515, 2.03, 3.185], [9.611, 8.495, 10.079], [9.6, 5.189, 0.16], [5.509, 1.927, 7.978], [0.822, 2.792, 1.402], [2.12, 3.857, 9.355], [0.872, 6.008, 2.969], [3.824, 6.043, 4.29], [8.43, 1.723, 6.537], [7.614, 9.899, 4.991], [1.136, 6.388, 8.395], [2.834, 0.842, 2.523], [9.93, 4.688, 5.891], [10.183, 9.224, 3.028], [7.954, 3.88, 7.985], [2.098, 3.486, 4.153], [6.59, 5.045, 3.237], [5.162, 8.689, 3.045], [5.618, 1.215, 2.786], [8.86, 7.11, 4.226]], "B": [[6.332, 5.226, 0.388], [10.141, 0.581, 10.014], [4.669, 2.744, 5.46], [2.858, 9.527, 0.054], [4.277, 2.385, 0.393], [9.311, 4.372, 3.01], [1.548, 7.815, 1.039], [7.515, 6.29, 6.583]], "Ca": [[4.757, 5.355, 7.55], [3.829, 6.017, 0.769]], "O": [[5.506, 5.215, 9.636], [5.632, 7.631, 1.545], [9.642, 5.355, 1.966], [2.612, 5.496, 8.929], [4.91, 0.344, 7.156], [8.147, 1.335, 4.797], [2.565, 0.006, 1.083], [1.932, 2.76, 8.024], [7.166, 1.8, 2.093], [7.051, 5.241, 7.315], [2.524, 8.173, 0.107], [10.105, 4.985, 4.118], [8.055, 10.116, 6.742], [5.371, 5.243, 4.412], [0.96, 3.264, 5.54], [4.385, 1.811, 1.688], [6.958, 7.516, 6.711], [0.452, 8.645, 1.303], [8.214, 8.465, 1.081], [2.157, 1.073, 5.925], [3.631, 3.231, 4.808], [2.352, 5.159, 3.614], [7.227, 2.208, 7.807], [4.351, 8.026, 7.635], [0.214, 7.484, 3.648], [3.265, 3.293, 0.262], [3.322, 6.402, 5.96], [0.841, 4.156, 0.273], [7.982, 3.996, 3.46], [1.96, 2.381, 2.748], [10.13, 1.304, 7.127], [0.495, 9.921, 9.178], [8.648, 8.842, 4.143], [1.728, 7.841, 7.613], [1.442, 10.07, 3.659], [7.502, 6.083, 0.427], [8.647, 4.125, 9.499], [0.357, 5.396, 7.258], [5.404, 1.698, 4.816], [5.897, 4.789, 1.63], [8.557, 6.121, 5.664], [3.091, 9.12, 5.665], [7.529, 6.659, 3.044], [3.942, 7.529, 3.444], [9.246, 0.406, 2.556], [3.611, 9.959, 9.288], [5.959, 9.281, 4.804], [10.285, 6.744, 9.787], [8.818, 0.206, 10.224], [8.841, 3.463, 6.491], [4.888, 3.072, 6.786], [0.414, 9.322, 5.976], [1.785, 6.636, 1.618], [6.316, 9.898, 2.335], [0.506, 1.564, 0.29], [5.074, 2.03, 9.639], [9.848, 3.065, 2.614], [4.114, 0.076, 3.505], [9.019, 8.454, 8.371], [6.24, 9.27, 8.931]], "Si": [[3.025, 7.787, 6.706], [1.219, 2.169, 6.748], [7.196, 7.28, 1.506], [4.769, 9.435, 8.337], [1.675, 9.945, 5.262]]}}, "run_times": ["melt and quench on the learned potential PET-MAD-S 1.6 (with VASP's single points, to correct its pressure), 6 runs (98 to 99 atoms): 6,541 to 6,922 s each on 4 vCPUs (AMD EPYC).", "r²SCAN+rVV10 relaxation in VASP, 6 runs (98 to 99 atoms): 199 to 462 s each on 16 vCPUs (AMD EPYC, Intel Xeon).", "r²SCAN response to a field in VASP, 4 runs (98 to 99 atoms): 527 to 1,172 s each on 16 vCPUs (AMD EPYC, Intel Xeon).", "r²SCAN+rVV10 force constants in VASP, 4 runs (98 to 99 atoms): 363 to 885 s each on 16 vCPUs (AMD EPYC, Intel Xeon).", "r²SCAN+rVV10 elastic constants in VASP, 6 runs (98 to 99 atoms): 549 to 1,067 s each on 16 vCPUs (AMD EPYC, Intel Xeon).", "HSE06 levels in VASP, 4 runs (98 to 99 atoms): 83 to 137 s each on 16 vCPUs (AMD EPYC, Intel Xeon).", "r²SCAN optical spectrum in VASP, 4 runs (98 to 99 atoms): 462 to 607 s each on 16 vCPUs (AMD EPYC)."]}